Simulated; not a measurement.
{"formula": "MoN", "space_group": "P-6m2", "property": "dilute substitutional solute", "of": {"solute": "In"}, "method": {"name": "r²SCAN supercell, relaxed in a fixed cell and corrected for its strain", "program": "dft", "known_error": "In pure non-magnetic metals, plain r²SCAN missed 22 measured heats of solution by 0.13 eV on average and up to 0.5, 32 changes of volume by 0.6 Å³ and up to 3.8, with transition metals' the worst, and 18 bindings with a vacancy by 0.07 eV and up to 0.2, and all three heats at saturation were 0.3 to 0.7 eV too high; no compound was checked."}, "notes": ["One atom of In took the place of one of Mo or N in a supercell of 64 atoms that repeats every 9.5 Å, and the atoms were relaxed in the fixed cell. Each of two unlike sites was calculated."], "caution": "The crystal's structure or ground state is in some doubt; see the notes after the results.", "structure": {"cell": {"a": 2.862, "c": 2.84}, "sites": [["Mo", "1a", 0, 0, 0], ["N", "1d", "1/3", "2/3", 0.5]], "relaxed_in": "r²SCAN", "starting_structure": "a calculated one from the Open Quantum Materials Database"}, "values": {"replaces": "Mo", "heat_of_solution_from_its_element_eV": 2.31, "chemical_potential_of_the_replaced_atom_for_that_heat_from_its_element_eV": 0.0, "heat_of_solution_at_saturation_eV": 2.38, "change_of_volume_Å3_per_solute_atom": 5.5}, "ground_state": {"method": "r²SCAN", "program": "dft", "energy_above_hull_meV_per_atom": 140, "magnetic_order": "none"}, "notes_on_the_results": {"notes": ["Its heat of solution on Mo is 2.31 eV, counted from tetragonal In (space group I4/mmm). By these energies the host lies above a mixture of other phases, and so can't grow in equilibrium. The conditions that those would set stand in for its growth, with a chemical potential, counted from the element at 0 K, of 0.00 eV for Mo. The heat would be 5.83 eV on N. At saturation the heat on Mo is 2.38 eV, with chemical potentials, counted from the elements at 0 K, of −0.07 eV for In and 0.00 eV for Mo, in equilibrium with elemental Mo and solid MoIn₄ from Alexandria. That heat depends on how stable solid MoIn₄ really is, for which only a predicted structure was used. The higher the heat at saturation, the less dissolves. The host lies 140 meV per atom above its competing phases of other formulas, and is taken as level with them for the chemical potentials, which is a convention: setting them by the host and some of those phases could move a heat by many times that much.", "With the In on Mo, relaxing moves the nearest atoms: 6 N by 0.12 Å outwards. The In stays on the site, and as nearest neighbours has 6 N at 2.30 Å. By the cell's stress and the host's bulk modulus, each atom of In would swell the crystal by 5.5 Å³, or 54% of a mean atom's volume. For the fixed cell's strain, 0.04 eV has been taken off its energy there. This state has no moments, and no run started with one on the solute.", "On N the In would change the volume by +19.2 Å³, and has 6 Mo at 2.47 Å and 6 N at 2.89 Å.", "No site between the atoms was calculated. Each cell was relaxed again after the In had been pushed 0.3 Å off its place, so that no symmetry could hold it. That gained no more than 0.02 eV. A lower form may still have been missed. Zero-point motion and the entropy of vibrations are left out.", "The remaining notes are on the crystal's structure and ground state.", "Another structure of this formula, a measured one (COD 1532798) in space group P6_3mc, lies 107 meV per atom below the crystal."]}, "run_times": {"this_property": ["Choice of a supercell: 4 s on 16 vCPUs (AMD EPYC).", "r²SCAN single point (2 atoms, 6,912 k-points): 7 s on 4 vCPUs (Intel Xeon 6975P-C).", "r²SCAN single point, 2 runs (2 atoms, 6,912 k-points): 12 to 14 s each on 4 vCPUs (AMD EPYC).", "r²SCAN single point, 4 runs (64 atoms): from 43 s (3×3×3 k-mesh, spin-polarised) to 1.7 min (6×6×6 k-mesh) on 16 vCPUs (AMD EPYC), summing to 4.5 min.", "r²SCAN relaxation in a fixed cell, 6 runs (64 atoms, 3×3×3 k-mesh): from 36 s (4 steps) to 72 s (7 steps) on 16 vCPUs (AMD EPYC), summing to 4.9 min.", "Together these used 2.6 vCPU-hours.", "Its runs, timed or not, include those on the perfect crystal, but not any shared ones behind its elements' energies and its competing phases."]}}